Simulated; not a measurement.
{"formula": "MgV2O6", "space_group": "C2/m", "property": "point defect", "of": {"defect": "Mg on V's site"}, "method": {"name": "HSE06 supercell at one k-point, with the atoms held where r²SCAN left them after a search in PBEsol, and corrected for its size", "program": "VASP 6.6.1, with our DFT code for the band gap and the permittivities, and pydefect 0.10.1 for the correction", "known_error": "This sort of defect wasn't checked systematically, but donors' levels deeper than 0.1 eV were 0.3 eV from measured ones on average, and anion vacancies' 0.5 eV."}, "notes": ["Charges from +3 to −3 were calculated, in a supercell of 72 atoms whose images lie 9.7 Å apart. There, at one mean-value k-point, away from Γ, VASP relaxed 26 defect structures with PBEsol, and then, with r²SCAN, the best at each charge that the defect held. A relaxation stops, often at its first step in the second functional, once it is predicted to gain under 4 meV more in the first or 8 meV in the second, and that gain is counted. One that runs out of steps may have up to 50 meV left. The size correction (after Kumagai and Oba) uses a static permittivity of 8.1 to 19.4 by axis.", "This Mg has no valence electron left to give once the defect's charge is −3, so at −1 the further holes are on the host's atoms, some of which may have formed a new bond. Only the nearest neighbours are listed, so longer bonds may be left out.", "The remaining notes are on the crystal's structure and ground state.", "A real form can lie above another if it is made at high pressure or temperature. DFT can also misrank two forms, as r²SCAN puts rutile above anatase, and hcp Co above bcc.", "In our tests on thirteen oxides of pentavalent V, the gap in r²SCAN was from 13% narrower than the measured one to 30% wider, and more often wider."], "caution": "Some of these results are doubtful; see the notes after them.", "structure": {"cell": {"a": 9.327, "b": 3.439, "c": 6.784, "beta": 111.58}, "sites": [["Mg", "2a", 0, 0, 0], ["V", "4i", 0.1952, 0, 0.6596], ["O", "4i", 0.0416, 0, 0.7267], ["O", "4i", 0.3085, 0, 0.4364], ["O", "4i", 0.3488, 0, 0.8853]], "relaxed_in": "r²SCAN", "starting_structure": "a measured one from the Crystallography Open Database"}, "values": {"host_band_gap_eV": 4.16, "stable_charges": null, "transition_levels": [{"charges": "+3/+2", "above_valence_band_eV": 0.31, "below_conduction_band_eV": 3.85}, {"charges": "+2/0", "above_valence_band_eV": null, "below_conduction_band_eV": null}, {"charges": "0/-1", "above_valence_band_eV": 2.64, "below_conduction_band_eV": 1.52}, {"charges": "-1/-2", "above_valence_band_eV": 2.83, "below_conduction_band_eV": 1.32}, {"charges": "-2/-3", "above_valence_band_eV": 3.21, "below_conduction_band_eV": 0.95}]}, "ground_state": {"method": "r²SCAN", "program": "our DFT code", "energy_above_hull_meV_per_atom": 13, "magnetic_order": "none"}, "notes_on_the_results": {"notes": ["VASP then ran HSE06 on seven of the defect's structures and on the perfect cell, with the atoms held. Those are the states that were stable in r²SCAN or might become so, and the hybrid hasn't tested any other charge. The valence-band top is the perfect cell's highest level, moved by r²SCAN's step from its k-point to the true top, and the gap of 4.2 eV is HSE06's by our DFT code.", "The study in r²SCAN has these doubts. The closed shell at a charge of +1 came out unstable beside a stable open one, from whose structure it wasn't started. So a lower form or spin of it may have been missed, and its energy and levels aren't settled. The hybrid ran only on its structures, so a level beside a charge of +1 isn't settled here either.", "As the Fermi level rises through the gap, the defect's charge seems to go from +3 to +2, then 0, then −1, then −2, then −3. (+3/+2) lies 0.31 eV above the valence-band top and 3.85 eV below the conduction-band bottom. (+2/0) isn't settled, and came out 1.19 eV above the valence-band top and 2.97 eV below the conduction-band bottom. It takes more than one electron at once (negative U), and there the charge +1 lies 0.32 eV higher. (0/−1) lies 2.64 eV above the valence-band top and 1.52 eV below the conduction-band bottom. (−1/−2) lies 2.83 eV above the valence-band top and 1.32 eV below the conduction-band bottom. (−2/−3) lies 3.21 eV above the valence-band top and 0.95 eV below the conduction-band bottom.", "Counting from the valence-band top, the study from r²SCAN's energies, in the same gap, has (+3/+2) at 0.12 eV; (+2/0) at 1.14 eV; (0/−1) at 2.51 eV; (−1/−2) at 2.53 eV; (−2/−3) at 3.04 eV. Not all of that study's levels are settled.", "At a charge of −3, it has 5 O at 1.88 to 2.21 Å, where V had 5 O at 1.65 to 2.14 Å. At a charge of −2, with one unpaired electron and 92% of the atoms' spin on one O, it has 5 O at 1.92 to 2.13 Å, where V had 5 O at 1.65 to 2.14 Å. At a charge of −1, it has 6 O at 1.89 to 2.19 Å, where V had 5 O at 1.65 to 2.14 Å, and lies 0.6 Å off the site, and one O atom has moved 1.0 Å off its site. At a charge of 0, with one unpaired electron and 97% of the atoms' spin on two O, it has 6 O at 1.90 to 2.21 Å, where V had 5 O at 1.65 to 2.14 Å, and lies 0.7 Å off the site, and 2 O atoms have moved 0.8 Å off their sites. At a charge of +2, with one unpaired electron and 79% of the atoms' spin on two O, it has 5 O at 1.89 to 2.26 Å, where V had 5 O at 1.65 to 2.14 Å, and lies 0.7 Å off the site, and one O atom has moved 1.9 Å off its site.", "At a charge of +2, HSE06 leaves a force of 1.7 eV/Å, net of any in the perfect cell, on an atom, so that state might gain up to some tenths of an eV by relaxing.", "The charge −1 is stable by only 0.09 eV, which is within this method's error, so it may not be stable at all. In the study in r²SCAN, the last hole at a charge of +3 is bound hardly more deeply, if at all, than one that traps itself in the perfect crystal, which gains 0.46 eV with its self-interaction avoided. So it may belong or pass to the host, and that charge may not be stable. In such a compound of V, HSE06's gap may be too wide as well as too narrow, and the levels' depths err with it.", "The remaining notes are on the crystal's structure and ground state.", "The crystal lies 13 meV per atom above another structure of this formula, one built by analogy with a form of NiV₂O₆, in space group C2/c."]}, "run_times": {"this_property": ["Our DFT code, r²SCAN single point (9 atoms, 108 k-points): 7 s on 4 vCPUs (AMD EPYC).", "Our DFT code, HSE06 single point with band energies (9 atoms, 108 k-points, bands at 6 k-points): 45 s on 16 vCPUs (AMD EPYC).", "Our DFT code, r²SCAN single point with band energies (9 atoms, 240 k-points, bands at 4 k-points): 8 s on 4 vCPUs (AMD EPYC).", "Our DFT code, r²SCAN DFPT Γ-point phonons, permittivity and Born charges with their ground state (9 atoms, 108 k-points, 108-point k-mesh for the density and further k-points of its own for the field's response): 13 s on 16 vCPUs (AMD EPYC).", "pydefect, finite-size charge corrections, 35 runs: 2 to 4 s each on 4 vCPUs, summing to 87 s.", "Its runs, timed or not, include those on the perfect crystal, and the semilocal search for the defect's structures."]}}